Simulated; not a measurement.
{"material": "amorphous SiO₂/largely crystalline HfO₂ with an oxide layer of 75% Ti and 25% Mo", "family": "dipole layers between amorphous silica and largely crystalline hafnia", "design": {"dopant": "Ti", "codopant": "Mo", "share": 25}, "added_cations_1e14_per_cm2": {"Mo": 1.81, "Ti": 5.44}, "method": "Learned potentials made this structure. NEP89 quenched the two films, and PET-MAD relaxed them, and then, with every mass set to 25 u, melted the middle of the stack at 5000 K, held it at 3200 K for 4.5 ps, cooled it to 1400 K in 9 ps and then to 100 K, and relaxed it. r²SCAN at 500 eV (PAW, Γ point, dipole correction) then relaxed it for up to 12 steps, towards 0.12 eV/Å. Atoms tagged 0 stayed where the potentials put them, and those tagged 2 moved as one body. The undoped stacks' and crystalline oxides' values were calculated beforehand in the DFT code, with the same PAW files. A threshold shift is the vacuum step of a blank, which is the same stack with a layer of HfO₂, less this stack's.", "check_against_measurements": "This method missed its check: for six elements, differences between mean shifts were 0.32 V off, where 0.25 was allowed and predicting no change gives 0.44. That supports a large change's direction, and not its size. The other quantities are unchecked. No measured shift was compared for Mo. Measured with Ti alone, in other stacks: about +0.25 V for 1 nm of its oxide (Maeng et al., Applied Physics Letters 96, 082905, 2010).", "limits": "There is no silicon channel, gate metal or fixed charge, and the layer was put at the interface by hand. The potentials have no explicit long-range electrostatics. PET-MAD's energies favour large dipoles more than r²SCAN's do, so it probably exaggerates differences between layers. The slab's free faces can set its gap. The melt's height is fixed by an assumed volume for each oxide, which the added thickness mostly repeats.", "note": "This is one small glass. Its step scatters from glass to glass by 0.6 to 1.2 V, depending on the layer, so only the mean of many is a prediction. A state's shares are as the DFT code divides it among the atoms, and another division would give other shares.", "zero_of_the_shifts": "The blank only adds HfO₂ to HfO₂, which should shift nothing, yet its vacuum step lies 0.26 ± 0.05 V from that of the stack with no layer, for an unknown cause. So the zero of these shifts is unsure by about that much, and those from the blank were mostly more negative than the measured ones. This layer's mean shift is negative from the blank and positive from the stack with no layer, so the calculation doesn't show which way it moves a threshold.", "threshold_shift_of_all_cells_V": {"mean": -0.128, "standard_error": 0.061, "cells": 125, "mean_from_the_stack_with_no_layer": 0.131}, "left_out_of_the_mean_because": "the gap was under 0.2 eV", "r2SCAN": {"vacuum_step_hafnia_less_silica_eV": -2.796, "slab_gap_eV": 0.054, "highest_filled_state_shares": {"O": 0.93, "Si": 0.06, "Hf": 0.0, "Ti": 0.0, "Mo": 0.0}, "lowest_empty_state_shares": {"O": 0.33, "Si": 0.0, "Hf": 0.03, "Ti": 0.17, "Mo": 0.47}, "threshold_shift_V": 1.151, "largest_force_left_eV_per_angstrom": 0.099, "dopants": {"Mo": {"effective_coordination_number": 4.36, "oxygen_bond_angstrom": 1.832, "share_of_its_oxygens_on_Si": 0.0, "share_of_its_oxygens_on_Hf": 0.6}, "Ti": {"effective_coordination_number": 4.15, "oxygen_bond_angstrom": 1.839, "share_of_its_oxygens_on_Si": 0.24, "share_of_its_oxygens_on_Hf": 0.38}}, "Si_O_Si_bridges": 44, "oxygens_on_one_Si": 7, "O_O_bonds": 0}, "structure_from_the_learned_potentials": {"cell_angstrom": [10.5, 10.5, 29.0], "elements": "O Si Si O O Si Si O O Si O O Si O O O O O Si O O O O O O O O O Si O O Si O O O Si Si O O O Si O O O Si O O Si O O Si Si Si O Si O O O O Si O O Si Si Si O Si Si O O O O O O Hf O Hf Hf O O O O Hf Hf O Hf O O O O O O Hf Hf O O Hf Hf O O Hf O O Hf Hf O O O O Hf Hf O O Hf O O Hf O O O O O Hf O O Hf O Hf O Hf O O O O Hf O O O Hf O O O O Hf O O O O O O Ti O O Ti Mo O O O O Ti Ti O O Ti O O Ti Mo O O", "tags": "01110100000101101000111101010101000000001111011110100011100101011101100111221122212122111222121122112212222111121121112212121211122222121122112111111111111111111111111111", "positions_angstrom": [[0.079, 10.281, 7.484], [8.123, 1.352, 10.723], [7.238, 6.404, 8.995], [0.841, 3.374, 9.623], [1.404, 2.57, 7.28], [6.722, 3.259, 8.925], [5.028, 10.358, 6.848], [2.867, 2.865, 5.17], [10.083, 4.404, 7.503], [9.795, 4.608, 5.892], [2.537, 8.238, 8.252], [7.91, 2.75, 9.976], [1.362, 2.436, 5.658], [8.811, 8.579, 11.691], [6.096, 7.072, 10.03], [9.0, 10.304, 5.324], [8.666, 6.75, 9.802], [5.268, 10.115, 8.427], [1.043, 3.939, 8.079], [8.203, 4.44, 5.541], [8.534, 9.32, 9.126], [6.296, 9.253, 13.353], [0.157, 2.295, 12.037], [0.249, 8.662, 9.888], [4.459, 1.349, 6.544], [0.181, 10.338, 13.149], [0.972, 0.906, 5.268], [7.274, 6.865, 7.511], [0.024, 10.211, 5.846], [3.464, 2.399, 12.272], [4.045, 9.175, 6.315], [3.119, 0.917, 11.682], [6.815, 3.069, 7.324], [0.403, 8.743, 5.325], [2.076, 5.134, 7.685], [9.358, 0.05, 8.536], [3.682, 5.298, 7.907], [0.218, 3.483, 5.131], [10.279, 6.094, 5.442], [7.656, 1.917, 5.205], [4.832, 6.247, 10.56], [1.532, 6.591, 10.111], [4.835, 4.617, 14.0], [1.901, 1.075, 10.558], [0.621, 7.326, 6.065], [3.966, 5.439, 9.448], [8.471, 1.118, 12.259], [5.459, 0.641, 9.692], [6.918, 0.368, 10.381], [2.228, 7.192, 5.854], [1.482, 9.336, 13.374], [4.264, 2.882, 6.016], [7.805, 0.562, 6.07], [8.265, 0.832, 7.615], [9.889, 1.25, 13.089], [5.483, 2.245, 9.329], [6.772, 4.823, 9.214], [6.435, 10.212, 6.065], [4.238, 3.925, 7.273], [2.26, 6.822, 11.574], [4.31, 6.599, 7.153], [2.422, 5.364, 12.316], [3.308, 7.849, 6.863], [0.632, 2.042, 10.513], [1.165, 7.696, 8.948], [9.741, 1.044, 9.886], [7.058, 3.302, 5.753], [9.174, 8.234, 10.167], [3.807, 7.288, 11.291], [5.545, 3.432, 5.136], [0.199, 7.421, 7.649], [4.35, 0.076, 15.191], [9.706, 7.26, 20.251], [7.056, 0.696, 19.751], [4.187, 3.756, 22.343], [0.306, 3.759, 23.817], [6.499, 9.184, 19.884], [3.398, 5.405, 19.698], [5.603, 5.511, 21.86], [3.073, 5.506, 22.055], [2.747, 0.255, 23.866], [6.67, 9.675, 16.194], [6.851, 2.005, 23.443], [10.348, 5.46, 19.647], [8.324, 5.507, 22.055], [6.852, 9.005, 23.444], [2.65, 3.223, 17.892], [3.134, 8.446, 17.209], [3.575, 7.336, 20.238], [7.996, 7.255, 23.867], [5.556, 3.759, 23.815], [5.6, 2.009, 21.858], [5.446, 1.929, 19.666], [1.602, 9.004, 23.445], [3.794, 2.73, 15.502], [9.898, 3.962, 16.422], [1.602, 5.505, 23.446], [4.189, 7.257, 22.344], [4.931, 5.058, 16.5], [7.232, 6.614, 13.457], [1.602, 2.006, 23.443], [0.306, 0.259, 23.817], [4.126, 3.552, 20.236], [9.439, 3.756, 22.343], [9.438, 7.258, 22.344], [0.305, 7.261, 23.819], [0.351, 2.01, 21.86], [9.557, 0.278, 20.192], [10.166, 6.585, 15.534], [4.641, 7.038, 17.365], [6.997, 5.44, 19.911], [3.074, 9.005, 22.055], [5.19, 8.63, 18.524], [6.245, 5.671, 14.876], [7.997, 0.255, 23.866], [1.601, 4.494, 19.848], [1.178, 7.888, 16.699], [9.336, 3.844, 20.304], [2.747, 7.253, 23.868], [3.073, 2.008, 22.054], [7.014, 7.32, 20.367], [8.324, 9.007, 22.055], [3.181, 9.207, 19.195], [2.748, 3.755, 23.869], [1.324, 8.434, 18.851], [9.438, 0.257, 22.342], [8.061, 8.965, 18.524], [8.646, 2.037, 19.377], [5.339, 5.737, 18.906], [4.187, 0.257, 22.342], [5.555, 0.26, 23.816], [0.353, 5.511, 21.861], [8.324, 2.007, 22.053], [5.555, 7.26, 23.819], [9.957, 9.041, 19.3], [0.352, 9.01, 21.859], [1.547, 8.804, 14.91], [8.273, 1.97, 17.407], [6.852, 5.505, 23.445], [5.602, 9.009, 21.86], [4.581, 0.047, 20.222], [2.248, 0.488, 19.281], [7.998, 3.755, 23.868], [1.686, 2.335, 19.554], [8.493, 5.419, 18.486], [2.699, 10.309, 12.807], [2.079, 4.888, 15.517], [0.245, 6.211, 17.795], [8.687, 8.764, 14.733], [6.912, 3.315, 19.67], [7.856, 8.286, 13.206], [1.502, 7.977, 12.438], [10.068, 8.99, 17.143], [5.459, 9.212, 14.923], [9.24, 5.567, 16.624], [6.691, 2.085, 15.199], [7.613, 6.908, 16.458], [2.976, 5.924, 17.797], [5.115, 4.955, 11.521], [8.199, 8.684, 16.521], [5.147, 1.527, 15.956], [5.115, 7.404, 15.401], [9.53, 1.863, 14.524], [3.856, 4.216, 12.559], [4.353, 0.338, 10.815], [7.745, 4.519, 15.608], [8.36, 2.63, 15.768], [3.262, 4.16, 16.475], [5.079, 1.66, 17.733], [0.05, 2.257, 18.694]]}, "structure_after_r2SCAN": {"cell_angstrom": [10.5, 10.5, 29.0], "elements": "O Si Si O O Si Si O O Si O O Si O O O O O Si O O O O O O O O O Si O O Si O O O Si Si O O O Si O O O Si O O Si O O Si Si Si O Si O O O O Si O O Si Si Si O Si Si O O O O O O Hf O Hf Hf O O O O Hf Hf O Hf O O O O O O Hf Hf O O Hf Hf O O Hf O O Hf Hf O O O O Hf Hf O O Hf O O Hf O O O O O Hf O O Hf O Hf O Hf O O O O Hf O O O Hf O O O O Hf O O O O O O Ti O O Ti Mo O O O O Ti Ti O O Ti O O Ti Mo O O", "tags": "01110100000101101000111101010101000000001111011110100011100101011101100111221122212122111222121122112212222111121121112212121211122222121122112111111111111111111111111111", "positions_angstrom": [[0.079, 10.281, 7.484], [8.125, 1.38, 10.705], [7.284, 6.407, 8.9], [0.832, 3.404, 9.622], [1.404, 2.57, 7.28], [6.725, 3.288, 8.916], [5.028, 10.358, 6.848], [2.867, 2.865, 5.17], [10.083, 4.404, 7.503], [9.795, 4.608, 5.892], [2.537, 8.238, 8.252], [7.918, 2.776, 9.966], [1.362, 2.436, 5.658], [8.864, 8.664, 11.655], [6.1, 7.144, 9.861], [9.0, 10.304, 5.324], [8.662, 6.764, 9.824], [5.268, 10.115, 8.427], [1.043, 3.939, 8.079], [8.203, 4.44, 5.541], [8.513, 9.331, 9.113], [6.338, 9.468, 13.263], [0.152, 2.376, 12.012], [0.245, 8.705, 9.852], [4.459, 1.349, 6.544], [0.19, 10.447, 13.138], [0.972, 0.906, 5.268], [7.434, 6.777, 7.42], [0.024, 10.211, 5.846], [3.496, 2.516, 12.187], [4.045, 9.175, 6.315], [3.141, 1.021, 11.643], [6.815, 3.069, 7.324], [0.403, 8.743, 5.325], [2.076, 5.134, 7.685], [9.358, 0.05, 8.536], [3.682, 5.298, 7.907], [0.218, 3.483, 5.131], [10.279, 6.094, 5.442], [7.656, 1.917, 5.205], [4.863, 6.345, 10.469], [1.527, 6.642, 10.118], [4.821, 4.747, 13.978], [1.9, 1.127, 10.545], [0.621, 7.326, 6.065], [3.964, 5.442, 9.454], [8.473, 1.176, 12.248], [5.47, 0.659, 9.674], [6.927, 0.388, 10.377], [2.228, 7.192, 5.854], [1.51, 9.468, 13.332], [4.264, 2.882, 6.016], [7.805, 0.562, 6.07], [8.265, 0.832, 7.615], [9.888, 1.349, 13.067], [5.494, 2.263, 9.326], [6.759, 4.844, 9.222], [6.435, 10.212, 6.065], [4.238, 3.925, 7.273], [2.308, 6.944, 11.53], [4.31, 6.599, 7.153], [2.495, 5.505, 12.305], [3.308, 7.849, 6.863], [0.62, 2.074, 10.497], [1.159, 7.719, 8.932], [9.743, 1.06, 9.882], [7.058, 3.302, 5.753], [9.176, 8.247, 10.13], [3.838, 7.409, 11.181], [5.545, 3.432, 5.136], [0.199, 7.421, 7.649], [4.388, 0.284, 15.082], [9.72, 7.478, 20.169], [7.064, 0.927, 19.694], [4.181, 3.982, 22.259], [0.3, 3.985, 23.734], [6.498, 9.418, 19.799], [3.41, 5.636, 19.584], [5.597, 5.737, 21.776], [3.067, 5.732, 21.971], [2.741, 0.481, 23.782], [6.683, 9.873, 16.109], [6.845, 2.231, 23.36], [10.35, 5.677, 19.558], [8.318, 5.733, 21.972], [6.846, 9.231, 23.36], [2.701, 3.48, 17.82], [3.145, 8.669, 17.124], [3.568, 7.56, 20.144], [7.99, 7.481, 23.783], [5.55, 3.985, 23.731], [5.594, 2.235, 21.774], [5.446, 2.156, 19.576], [1.596, 9.23, 23.361], [3.784, 2.897, 15.444], [9.875, 4.162, 16.346], [1.596, 5.731, 23.362], [4.183, 7.483, 22.261], [4.962, 5.279, 16.442], [7.246, 6.791, 13.389], [1.596, 2.232, 23.36], [0.3, 0.485, 23.733], [4.13, 3.778, 20.151], [9.433, 3.982, 22.26], [9.432, 7.484, 22.26], [0.299, 7.487, 23.736], [0.345, 2.236, 21.776], [9.564, 0.503, 20.105], [10.164, 6.798, 15.476], [4.657, 7.278, 17.265], [6.998, 5.674, 19.832], [3.068, 9.231, 21.972], [5.196, 8.857, 18.445], [6.225, 5.847, 14.771], [7.991, 0.481, 23.782], [1.61, 4.738, 19.768], [1.176, 8.074, 16.649], [9.313, 4.084, 20.223], [2.741, 7.479, 23.784], [3.067, 2.234, 21.97], [7.024, 7.55, 20.304], [8.318, 9.233, 21.971], [3.19, 9.445, 19.088], [2.742, 3.981, 23.785], [1.334, 8.696, 18.777], [9.432, 0.483, 22.258], [8.058, 9.185, 18.456], [8.65, 2.268, 19.287], [5.353, 5.982, 18.826], [4.181, 0.483, 22.259], [5.549, 0.486, 23.732], [0.347, 5.737, 21.777], [8.318, 2.233, 21.97], [5.549, 7.486, 23.735], [9.954, 9.262, 19.223], [0.346, 9.236, 21.776], [1.562, 8.942, 14.867], [8.274, 2.15, 17.326], [6.846, 5.731, 23.361], [5.596, 9.235, 21.777], [4.59, 0.267, 20.145], [2.294, 0.751, 19.178], [7.992, 3.981, 23.784], [1.716, 2.588, 19.444], [8.494, 5.642, 18.389], [2.718, 10.459, 12.809], [2.098, 5.106, 15.436], [0.244, 6.433, 17.732], [8.71, 8.96, 14.667], [6.908, 3.542, 19.564], [7.872, 8.455, 13.139], [1.572, 8.113, 12.398], [10.071, 9.211, 17.074], [5.489, 9.413, 14.821], [9.203, 5.774, 16.534], [6.693, 2.328, 15.116], [7.617, 7.112, 16.389], [2.99, 6.163, 17.692], [5.185, 5.131, 11.523], [8.225, 8.889, 16.436], [5.17, 1.722, 15.87], [5.129, 7.602, 15.3], [9.526, 2.009, 14.486], [3.901, 4.34, 12.485], [4.359, 0.387, 10.802], [7.747, 4.736, 15.522], [8.378, 2.84, 15.699], [3.302, 4.374, 16.363], [5.105, 1.832, 17.655], [0.056, 2.517, 18.631]]}, "run_times": ["melt and quench of 2 cells with the learned potential PET-MAD, 64 runs (170 atoms): 2,052 to 5,872 s each on 4 vCPUs (AMD EPYC, Intel Xeon).", "r²SCAN relaxation, 127 runs (170 atoms): 117 to 719 s each on 16 vCPUs (AMD EPYC, Intel Xeon).", "HSE06 single point, 4 runs (170 atoms): 478 to 1,026 s each on 16 vCPUs (AMD EPYC, Intel Xeon)."]}